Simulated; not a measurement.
{"formula": "Na2Mg(CO3)2", "space_group": "R-3", "property": "Seebeck coefficient against doping and temperature", "of": {"carriers": "electrons"}, "method": {"name": "Boltzmann equation at a constant relaxation time, on HSE06's bands with spin–orbit coupling, as our own script fitted them to its levels and r²SCAN's", "program": "The DFT code and BoltzTraP2 26.3.1", "known_error": "In our only tests with gaps over 1 eV in r²SCAN, on three oxides and TiCoSb, whose gaps reach 2.2 eV, it fell short of all 14 measured coefficients, typically by a third."}, "notes": ["BoltzTraP2 interpolated the bands from 112 k-points that symmetry leaves distinct, and misses further points near the edges by about 1 meV.", "Each mass is that of one parabolic band with as many electrons and the same conductivity or Seebeck coefficient.", "The values without an axis are for grains of all orientations side by side.", "While one sign of carrier conducts, the coefficient depends on how the relaxation time changes with energy, and not on its length. The second set of values has scattering in proportion to the density of states, which in doped crystals missed measurements by more, nearly always falling short, and sometimes had the wrong sign.", "The highest power factor is sought among the dopings of 10¹⁷ to 10²¹ per cm³ that give the coefficient the carriers' own sign, and leave the Fermi level within 0.5 eV of the gap.", "Doping only moves the Fermi level in the static crystal's bands, which is crude at 10²¹ per cm³. Phonon drag and polarons are left out, and whether the crystal can be so doped or so heated isn't calculated.", "The remaining notes are on the crystal's structure and ground state.", "The gap in r²SCAN is typically 20 to 30% too narrow, by our tests."], "structure": {"cell": {"a": 4.929, "c": 16.25}, "sites": [["Na", "6c", 0, 0, 0.1979], ["Mg", "3a", 0, 0, 0], ["C", "6c", 0, 0, 0.4097], ["O", "18f", 0.0432, 0.451, 0.2556]], "relaxed_in": "r²SCAN", "starting_structure": "a measured one from the Crystallography Open Database"}, "values": {"net_doping_per_cm3": [1e+18, 1e+19, 1e+20, 1e+21], "seebeck_coefficient_microvolt_per_K": {"300 K": [-514, -317, -139, -37], "600 K": [-605, -407, -217, -73], "900 K": [-659, -461, -267, -102]}, "seebeck_coefficient_with_scattering_by_density_of_states_microvolt_per_K": {"300 K": [-462, -268, -101, -12], "600 K": [-552, -355, -167, -33], "900 K": [-603, -405, -212, -56]}, "seebeck_coefficient_by_axis_microvolt_per_K": {"a": {"300 K": [-514, -318, -140, -40], "600 K": [-607, -410, -219, -77], "900 K": [-663, -465, -272, -108]}, "c": {"300 K": [-511, -315, -135, -25], "600 K": [-596, -398, -206, -48], "900 K": [-641, -442, -247, -70]}}, "conductivity_over_relaxation_time_1e18_per_ohm_m_s": {"300 K": [0.025, 0.24, 2.4, 21], "600 K": [0.023, 0.23, 2.3, 20], "900 K": [0.022, 0.22, 2.2, 19]}, "conductivity_over_relaxation_time_by_axis_1e18_per_ohm_m_s": {"a": {"300 K": [0.029, 0.29, 2.9, 25], "600 K": [0.028, 0.28, 2.8, 25], "900 K": [0.027, 0.27, 2.7, 24]}, "c": {"300 K": [0.015, 0.15, 1.5, 11], "600 K": [0.014, 0.14, 1.4, 9.7], "900 K": [0.013, 0.12, 1.2, 8.7]}}, "fermi_level_above_the_conduction_band_bottom_eV": {"300 K": [-0.09, -0.03, 0.06, 0.28], "600 K": [-0.23, -0.11, 0.02, 0.27], "900 K": [-0.4, -0.22, -0.03, 0.25]}, "conductivity_mass_in_electron_masses": {"300 K": [1.1, 1.2, 1.2, 1.4], "600 K": [1.2, 1.2, 1.2, 1.4], "900 K": [1.3, 1.3, 1.3, 1.5]}, "seebeck_mass_in_electron_masses": {"300 K": [1.2, 1.2, 1.2, 1.3], "600 K": [1.2, 1.2, 1.2, 1.2], "900 K": [1.2, 1.2, 1.2, 1.2]}, "highest_power_factor_over_relaxation_time_1e10_W_per_m_K2_s": {"300 K": 4.6, "600 K": 13, "900 K": 22}, "doping_at_that_power_factor_per_cm3": {"300 K": 1e+20, "600 K": 3e+20, "900 K": 5e+20}, "seebeck_coefficient_at_that_power_factor_microvolt_per_K": {"300 K": -131, "600 K": -136, "900 K": -145}, "gap_of_these_bands_eV": 6.58}, "ground_state": {"method": "r²SCAN", "program": "dft", "energy_above_hull_meV_per_atom": 0, "magnetic_order": "none"}, "notes_on_the_results": {"notes": ["The bands are r²SCAN's, corrected by a fit to HSE06's own levels at 46 k-points. Near the edges the fit misses a point that is left out of it by about 1 meV, on average.", "The bands have a gap of 6.58 eV, against a gap of 5.29 eV in r²SCAN with spin–orbit coupling.", "Within 0.3 eV of their bottom, the conduction bands have minima at Γ (one valley)."]}, "run_times": {"this_property": ["r²SCAN+SOC single point with band energies, 3 runs (11 atoms, 98 k-points): from 5 s (bands at 14 k-points) to 11 s (bands at 74 k-points) on 16 vCPUs (AMD EPYC), summing to 25 s.", "Gaussian-process model of a hybrid's correction to the bands, 3 runs: 1 to 2 s each on 4 vCPUs, summing to 4 s.", "HSE06+SOC single point with band energies, 2 runs (11 atoms, 4×4×4 k-mesh, light settings): 52 s (bands at 14 k-points) and 74 s (bands at 18 k-points) on 16 vCPUs (AMD EPYC).", "BoltzTraP2, band interpolation and Boltzmann transport (11 atoms, 8 bands, 112 irreducible k-points): 6 s on 4 vCPUs (AMD EPYC).", "BoltzTraP2, band interpolation and search for valleys (11 atoms, 8 bands, 112 irreducible k-points): 2 s on 4 vCPUs (Intel Xeon).", "Together these used 41 vCPU-minutes."]}}